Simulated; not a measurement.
{"formula": "CeB4", "space_group": "P4/mbm", "property": "relaxed structure and ground state", "method": {"name": "vdW-DF3-opt2", "program": "VASP 6.6.1", "in_general": "The crystal is relaxed with density functional theory in VASP, a plane-wave PAW code, using vdW-DF3-opt2, a nonlocal van der Waals functional, with spin. DFT starts from a learned potential's guess (PET-MAD or PET-OMat) where that lies near the starting structure, and from the starting structure too where the guess goes far. A few collinear magnetic orders are tried wherever a moment survives, and the relaxation keeps the starting symmetry unless such an order lowers it. All this is at 0 K, for perfectly ordered crystals, without zero-point energy, spin–orbit coupling or a Hubbard U. VASP gives the energies, forces and stresses, and our own optimiser moves the atoms and the cell, with the stress corrected for the finite cutoff."}, "notes": ["Ce's 4f electrons are in the valence. Functionals often place such levels poorly, and we haven't tested vdW-DF3-opt2 on them."], "structure": {"cell": {"a": 7.155, "c": 4.062}, "sites": [["Ce", "4g", 0.1871, 0.6871, 0], ["B", "4e", 0, 0, 0.2016], ["B", "4h", 0.4119, 0.9119, 0.5], ["B", "8j", 0.0388, 0.1763, 0.5]], "relaxed_in": "vdW-DF3-opt2", "starting_structure": "a measured one from the Crystallography Open Database", "before_relaxation": {"space_group": "P4/mbm", "cell": {"a": 7.203, "c": 4.101}, "sites": [["Ce", "4g", 0.1855, 0.6855, 0], ["B", "4e", 0, 0, 0.202], ["B", "4h", 0.412, 0.912, 0.5], ["B", "8j", 0.0388, 0.1745, 0.5]]}}, "values": {"volume_Å3_per_atom": 10.4, "density_g_per_cm3": 5.86, "formation_energy_eV_per_atom": -0.632, "band_gap_eV": 0.0, "magnetic_order": "none"}, "measured": ["Measured at an unlisted temperature: a = 7.203 Å and c = 4.101 Å (Zeitschrift für Naturforschung B 62, 896, 2007; COD 7209492). The relaxed volume is 2.3% smaller. In the measured cell, the relaxed fractional coordinates put every atom within 0.02 Å of its measured place."], "notes_on_the_results": {"notes": ["Relaxed CeB₄: space group P4/mbm, 20 atoms in the primitive cell, 10.40 Å³ per atom, 5.86 g/cm³", "Neighbours: Ce has 18 B at 2.73 to 3.05 Å and 5 Ce (4 at 3.69 and 1 at 3.79 Å). B1 has 5 B (1 at 1.64 and 4 at 1.77 Å) and 4 Ce at 2.73 Å. B2 has 3 B (2 at 1.72 and 1 at 1.78 Å) and 6 Ce (4 at 2.92 and 2 at 3.05 Å). B3 has 5 B (1 at 1.72, 2 at 1.77 and 2 at 1.83 Å) and 4 Ce (2 at 2.77 and 2 at 2.82 Å).", "Formation energy: −0.632 eV per atom, from fcc Ce (space group Fm-3m) and α-rhombohedral B (space group R-3m).", "Magnetism: no moments survive from a start with parallel spins.", "Band gap (vdW-DF3-opt2): none, so it is a metal. The density of states at the Fermi level, averaged over about 0.1 eV, is 0.67 per eV per atom."]}, "run_times": {"this_calculation": ["VASP, vdW-DF3-opt2 single point, 2 runs (20 atoms): 61 s (24 k-points, spin-polarised, light settings) and 2.0 min (216 k-points) on 32 vCPUs (AMD EPYC).", "The learned potential PET-OMat, finite-difference Hessian to precondition DFT's relaxation (20 atoms): 12 s on 4 vCPUs (AMD EPYC).", "VASP, vdW-DF3-opt2 relaxation (20 atoms, 80 k-points, 4 steps): 3.0 min on 32 vCPUs (AMD EPYC).", "VASP, vdW-DF3-opt2 single point with band energies (20 atoms, 216 k-points, bands at 77 k-points): 2.2 min on 32 vCPUs (AMD EPYC).", "Together these used 4.4 vCPU-hours."]}}